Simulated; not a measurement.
{"material": "amorphous Al₇₈Y₂₂ oxide", "family": "amorphous high-κ oxides", "design": {"base": "Al", "second": "Y", "second_percent": 22, "third": null, "third_percent": 0, "fourth": null, "fourth_percent": 0, "nitrogen": 0}, "nominal_atomic_percent": {"Al": 31.2, "O": 60.0, "Y": 8.8}, "method": "One cell of this glass, which learned potentials quenched from the melt and DFT then relaxed. One cell's values scatter about the glass's. Springs kept the hot anions from pairing. So fast a quench leaves more disorder than a real glass has, and the composition may really crystallise or unmix. VASP then calculated the cells in r²SCAN+rVV10 at one k-point, without spin. A cell counts as relaxed if no force is over 0.15 eV/Å. A learned potential proposes how the ions follow a strain or a field, and directions in which it slides are pinned. That can leave one cell's modulus a fifth too high. The moduli are Voigt's averages, an upper bound. Neighbours are counted within 1.32 times the cation's usual distance to its three nearest anions, and their means are over the cations. The mean bond length averages each kind of bond's median. The formation energy is from the elements' crystals and molecules, whose runs had their own cutoff and k-meshes, with no correction. The electrons' responses are plain r²SCAN's. The spectrum is of independent electrons on a finer mesh, with the empty bands raised by HSE06's shift. Tauc's line is fitted where α is 30,000 to 200,000 per cm, and no gap is given where it ends well below the cells' lowest transitions. The index is at 633 nm, from ε∞ in a finite field, with that spectrum's dispersion.", "check_against_measurements": {"summary": "Against measurements on dense films and bulk glasses of oxides and oxynitrides, this method's mean error, and its root-mean-square error in a change, were: density 1% low and 5% (45 cases); Young's modulus 18% low and 21% (29 cases); index 1% high and 3% (34 cases); dielectric constant κ 3% low and 37% (76 cases); Tauc gap 13% low and 23% (31 cases, and 1 with no value). Over amorphous materials of all sorts, they were 1% high and 2% for 50 bond lengths, and 1% high and 13% for 53 coordination numbers. No formation energy or thermal conductivity was compared.", "properties": {"density": {"bar": "met", "least_change_taken_as_resolved": "12%"}, "Young's modulus": {"bar": "missed, with an error in a change of 21% (23% among films), against a bar of 11% and 64% for predicting no change", "least_change_taken_as_resolved": "26%"}, "refractive index": {"bar": "missed, with an error in a change of 4.1% among films, against a bar of 3.5% and 19% for predicting no change", "least_change_taken_as_resolved": "7%"}, "dielectric constant κ": {"bar": "missed, with an error in a change of 37% (45% among films), against a bar of 15% and 90% for predicting no change", "least_change_taken_as_resolved": "57%"}, "Tauc gap": {"bar": "missed, with an error in a change of 23%, against a bar of 9% and 39% for predicting no change", "least_change_taken_as_resolved": "26%"}, "mean bond length": {"bar": "missed, with an error in a change of 2.7% among films, against a bar of 2% and 22% for predicting no change", "least_change_taken_as_resolved": "4%"}, "mean coordination number": {"bar": "missed, with an error in a change of 13% (15% among films), against a bar of 10% and 69% for predicting no change", "least_change_taken_as_resolved": "17%"}}}, "atoms_in_the_cell": {"Al": 31, "O": 60, "Y": 9}, "density_g_per_cm3": 3.629, "youngs_modulus_gpa": 117.384, "mean_coordination": 4.925, "mean_bond_length_angstrom": 1.936, "formation_energy_ev_per_atom": -3.371, "static_dielectric_constant": 10.442, "refractive_index": 1.738, "tauc_gap_ev": 5.755, "bulk_modulus_gpa": 105.185, "shear_modulus_gpa": 44.666, "electronic_dielectric_constant": 2.967, "hse06_gap_between_levels_at_gamma_ev": 5.468, "failures": [], "structure_from_the_learned_potential": {"cubic_cell_side_angstrom": 10.59, "positions_angstrom": {"Al": [[7.677, 5.769, 5.066], [5.047, 1.879, 5.101], [9.085, 0.469, 4.423], [2.078, 4.916, 8.502], [9.012, 2.331, 9.266], [6.181, 6.999, 7.378], [0.123, 7.062, 8.202], [0.86, 0.361, 2.089], [5.068, 2.85, 0.461], [10.005, 6.938, 2.46], [2.823, 4.306, 0.52], [10.066, 0.594, 7.038], [6.01, 1.606, 8.445], [1.872, 7.285, 0.033], [9.529, 4.024, 3.686], [0.32, 9.849, 9.688], [2.807, 0.21, 6.784], [3.559, 3.243, 6.928], [4.071, 0.906, 1.812], [7.637, 7.156, 9.816], [7.066, 7.577, 3.214], [2.012, 6.379, 2.944], [9.278, 5.019, 9.382], [5.257, 4.805, 9.207], [9.636, 2.522, 1.232], [7.597, 9.919, 8.575], [6.861, 1.928, 3.024], [8.643, 8.261, 6.296], [1.642, 1.916, 8.93], [3.059, 7.905, 6.94], [4.578, 7.945, 1.48]], "O": [[7.627, 8.913, 10.096], [8.195, 5.75, 0.101], [8.146, 7.418, 4.847], [6.139, 6.397, 9.045], [2.547, 0.297, 2.59], [4.005, 4.613, 8.024], [9.176, 9.831, 5.739], [5.5, 2.321, 6.908], [9.288, 1.664, 5.723], [6.642, 2.606, 4.622], [0.253, 5.294, 8.521], [4.631, 7.255, 6.693], [3.533, 7.349, 2.799], [6.598, 5.753, 3.677], [10.581, 9.968, 0.849], [1.924, 6.681, 7.451], [10.485, 10.441, 3.506], [2.715, 8.477, 5.283], [0.815, 8.148, 9.463], [1.76, 0.305, 9.697], [5.888, 3.095, 9.423], [3.815, 3.148, 5.145], [1.887, 3.927, 6.978], [7.806, 0.408, 3.197], [3.56, 2.752, 1.565], [5.092, 1.172, 3.306], [5.839, 10.458, 8.672], [4.685, 4.653, 0.306], [2.386, 5.743, 10.067], [7.808, 1.282, 8.212], [10.522, 1.816, 8.358], [4.659, 1.165, 0.13], [2.999, 1.683, 7.754], [0.587, 2.062, 1.877], [5.729, 8.251, 4.118], [9.562, 9.969, 8.422], [9.714, 3.611, 10.476], [1.081, 0.056, 6.416], [2.152, 4.87, 2.029], [4.716, 9.705, 1.666], [6.187, 7.203, 1.569], [2.156, 3.37, 9.723], [4.044, 0.436, 5.565], [2.601, 5.525, 4.479], [0.508, 6.962, 3.897], [3.464, 8.05, 0.099], [8.914, 4.589, 5.266], [6.621, 5.588, 6.409], [7.275, 8.46, 7.392], [0.919, 7.147, 1.507], [0.514, 3.744, 4.252], [8.642, 2.87, 2.706], [8.627, 8.051, 2.376], [9.184, 5.404, 2.647], [3.17, 9.403, 7.793], [8.744, 1.332, 0.217], [8.424, 3.822, 8.382], [10.253, 7.54, 6.537], [8.964, 6.815, 8.686], [6.373, 2.88, 1.622]], "Y": [[7.089, 4.953, 1.686], [0.781, 5.322, 5.78], [0.629, 8.921, 4.981], [8.429, 9.965, 1.284], [7.734, 3.055, 6.49], [2.359, 3.197, 3.405], [4.588, 6.332, 4.687], [3.931, 9.98, 9.746], [4.114, 9.607, 3.914]]}}, "structure_relaxed_by_dft": {"cubic_cell_side_angstrom": 10.591, "positions_angstrom": {"Al": [[7.685, 5.762, 5.066], [5.037, 1.879, 5.106], [9.08, 0.464, 4.426], [2.088, 4.924, 8.509], [9.001, 2.335, 9.266], [6.182, 7.0, 7.369], [0.133, 7.057, 8.194], [0.851, 0.348, 2.08], [5.078, 2.861, 0.468], [10.017, 6.945, 2.454], [2.82, 4.306, 0.522], [10.066, 0.595, 7.034], [5.996, 1.608, 8.459], [1.878, 7.293, 0.027], [9.54, 4.023, 3.691], [0.302, 9.845, 9.691], [2.801, 0.205, 6.786], [3.564, 3.233, 6.941], [4.078, 0.899, 1.813], [7.656, 7.165, 9.788], [7.076, 7.573, 3.217], [2.023, 6.382, 2.943], [9.288, 5.023, 9.382], [5.261, 4.81, 9.211], [9.623, 2.516, 1.233], [7.589, 9.926, 8.565], [6.86, 1.947, 3.036], [8.656, 8.254, 6.308], [1.625, 1.921, 8.933], [3.055, 7.903, 6.937], [4.588, 7.945, 1.476]], "O": [[7.632, 8.914, 10.081], [8.243, 5.791, 0.099], [8.157, 7.409, 4.858], [6.15, 6.396, 9.039], [2.545, 0.274, 2.569], [4.004, 4.607, 8.036], [9.172, 9.827, 5.737], [5.469, 2.323, 6.922], [9.275, 1.659, 5.73], [6.631, 2.61, 4.639], [0.264, 5.301, 8.555], [4.627, 7.248, 6.696], [3.542, 7.348, 2.796], [6.614, 5.743, 3.669], [10.553, 9.959, 0.849], [1.934, 6.67, 7.464], [10.483, 10.453, 3.509], [2.71, 8.478, 5.284], [0.802, 8.144, 9.465], [1.738, 0.308, 9.701], [5.901, 3.105, 9.431], [3.802, 3.147, 5.151], [1.889, 3.922, 6.995], [7.798, 0.422, 3.202], [3.563, 2.744, 1.558], [5.09, 1.181, 3.309], [5.83, 10.457, 8.665], [4.678, 4.655, 0.304], [2.4, 5.749, 10.076], [7.795, 1.285, 8.216], [10.512, 1.822, 8.355], [4.693, 1.165, 0.135], [2.989, 1.673, 7.768], [0.576, 2.051, 1.868], [5.74, 8.247, 4.122], [9.557, 9.979, 8.417], [9.689, 3.611, 10.486], [1.077, 0.061, 6.41], [2.149, 4.865, 2.032], [4.736, 9.706, 1.669], [6.197, 7.203, 1.571], [2.149, 3.367, 9.733], [4.037, 0.434, 5.566], [2.617, 5.524, 4.475], [0.521, 6.958, 3.891], [3.467, 8.064, 0.098], [8.916, 4.578, 5.268], [6.609, 5.586, 6.397], [7.265, 8.468, 7.38], [0.932, 7.152, 1.504], [0.524, 3.74, 4.258], [8.639, 2.88, 2.71], [8.635, 8.058, 2.384], [9.207, 5.405, 2.652], [3.155, 9.398, 7.797], [8.724, 1.33, 0.216], [8.427, 3.832, 8.38], [10.281, 7.553, 6.531], [8.956, 6.816, 8.63], [6.374, 2.9, 1.637]], "Y": [[7.134, 4.958, 1.677], [0.8, 5.318, 5.777], [0.626, 8.923, 4.968], [8.388, 9.969, 1.283], [7.726, 3.061, 6.496], [2.36, 3.185, 3.405], [4.604, 6.314, 4.691], [3.922, 9.992, 9.745], [4.124, 9.601, 3.918]]}}, "run_times": ["melt and quench on the learned potential PET-MAD-S 1.6, 5 runs (100 atoms): 2,880 to 4,366 s each on 4 vCPUs (AMD EPYC, Intel Xeon).", "r²SCAN+rVV10 relaxation in VASP, 6 runs (100 atoms): 228 to 473 s each on 16 vCPUs (AMD EPYC, Intel Xeon).", "r²SCAN response to a field in VASP, 4 runs (100 atoms): 593 to 1,290 s each on 16 vCPUs (AMD EPYC, Intel Xeon).", "r²SCAN+rVV10 force constants in VASP, 4 runs (100 atoms): 442 to 601 s each on 16 vCPUs (AMD EPYC, Intel Xeon).", "r²SCAN+rVV10 elastic constants in VASP, 6 runs (100 atoms): 606 to 887 s each on 16 vCPUs (AMD EPYC, Intel Xeon).", "HSE06 levels in VASP, 4 runs (100 atoms): 138 to 214 s each on 16 vCPUs (AMD EPYC, Intel Xeon).", "r²SCAN optical spectrum in VASP, 4 runs (100 atoms): 358 to 426 s each on 16 vCPUs (AMD EPYC).", "melt and quench on the learned potential PET-MAD-S 1.6 (with VASP's single points, to correct its pressure) (100 atoms): 5,497 s on 4 vCPUs (AMD EPYC)."]}